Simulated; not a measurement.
{"formula": "YGe", "space_group": "Cmcm", "property": "core-level binding energy in X-ray photoemission", "of": {"line": "Y 3d5/2"}, "method": {"name": "HSE06 without the valence electrons' spin–orbit coupling, with a core electron lifted to the Fermi level on one atom in a supercell of 48 atoms, and the valence electrons relaxed (ΔSCF)", "program": "dft", "known_error": "In our tests without moments, this calculation in HSE06 put 15 measured lines of elements past Ti too low by 0.4 to 2.8 eV, so only differences between one element's crystals should be set against measurements."}, "notes": ["The energies are the calculation's own, with no measured line to set their scale. In the supercell, the DFT code's search for a lower state of the electrons was off. Satellites, vibrations and surfaces are left out."], "values": {"binding_energy_from_the_fermi_level_eV": 154.89, "counted_from": "the Fermi level"}, "structure": {"cell": {"a": 4.286, "b": 10.729, "c": 3.955}, "sites": [["Y", "4c", 0, 0.1384, 0.25], ["Ge", "4c", 0, 0.4152, 0.25]], "relaxed_in": "r²SCAN", "starting_structure": "a calculated one from the Materials Project"}, "ground_state": {"method": "r²SCAN", "program": "dft", "energy_above_hull_meV_per_atom": 0, "magnetic_order": "none"}, "notes_on_the_results": {"notes": ["The same calculation in plain r²SCAN gives 156.26 eV. Part of that difference is the core's own, and alike in all of the element's crystals."]}, "run_times": {"this_property": ["HSE06 single point (4 atoms, 324 k-points): 54 s on 16 vCPUs (AMD EPYC).", "HSE06 ΔSCF core-level binding energy from a ground state and a spin-polarised core-hole run (48 atoms, 3×3×3 k-mesh): 42 min on 32 vCPUs (Intel Xeon).", "r²SCAN single point (4 atoms, 324 k-points): 5 s on 4 vCPUs (AMD EPYC).", "r²SCAN ΔSCF core-level binding energy from a ground state and a spin-polarised core-hole run (48 atoms, 3×3×3 k-mesh): 3.1 min on 16 vCPUs (AMD EPYC).", "Together these used 24 vCPU-hours."]}}